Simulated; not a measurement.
{"formula": "Na2FeO3", "space_group": "P-1", "property": "magnetic ordering temperature, exchange couplings and magnons", "method": {"name": "r²SCAN linear response, with a classical Monte Carlo", "program": "The DFT code and UppASD 6.0.2"}, "notes": ["The spins are turned slightly, with all the electrons free to relax, and the energy is mapped on E = −Σ J e·e over pairs of unit vectors, so a positive J favours parallel spins.", "The magnons are from linear spin-wave theory without anisotropy.", "The response leaves out the U with which the crystal was relaxed.", "The Curie–Weiss temperature is much rougher than an ordering temperature, and can have the wrong sign where couplings compete.", "A coupling's neighbours are the number of such pairs that an atom of its first site has, on average.", "With the same couplings, quantum spins S would have mean-field and Curie–Weiss temperatures (S + 1)/S times as large as these classical ones.", "The remaining notes are on the crystal's structure and ground state.", "In our tests on oxides, the gap in r²SCAN with a U missed measured ones by 0.5 eV on average, and was about as often too wide as too narrow.", "r²SCAN+U can choose the wrong magnetic order, or give one to a crystal that really has none."], "caution": "Some of these results are doubtful; see the notes after them.", "values": {"neel_temperature_K": 159, "mean_field_temperature_K": 379, "curie_weiss_temperature_K": -408, "model_keeps_the_order": true, "magnon_bandwidth_meV": 50, "fastest_magnon_speed_km_per_s": 18, "slowest_magnon_speed_km_per_s": 2.8, "mean_spins_with_what_they_induce_μB": {"Fe": 3.86}, "chief_couplings": [{"pair": "Fe–Fe", "distance_Å": 3.0, "neighbours": 1, "spins": "opposed", "J_meV": -40.3}, {"pair": "Fe–Fe", "distance_Å": 3.08, "neighbours": 1, "spins": "opposed", "J_meV": -30.9}, {"pair": "Fe–Fe", "distance_Å": 3.13, "neighbours": 1, "spins": "opposed", "J_meV": -26.9}, {"pair": "Fe–Fe", "distance_Å": 5.23, "neighbours": 4, "spins": "parallel", "J_meV": -0.6}, {"pair": "Fe–Fe", "distance_Å": 5.49, "neighbours": 2, "spins": "parallel", "J_meV": -0.6}, {"pair": "Fe–Fe", "distance_Å": 5.65, "neighbours": 1, "spins": "opposed", "J_meV": -0.24}, {"pair": "Fe–Fe", "distance_Å": 5.91, "neighbours": 1, "spins": "opposed", "J_meV": -2.3}]}, "structure": {"cell": {"a": 5.231, "b": 5.238, "c": 5.572, "alpha": 80.12, "beta": 72.07, "gamma": 63.28}, "sites": [["Na", "1a", 0, 0, 0], ["Na", "1f", 0.5, 0, 0.5], ["Na", "2i", 0.1589, 0.6849, 0.4923], ["Fe", "2i", 0.3291, 0.3337, 0.0013], ["O", "2i", 0.1058, 0.3564, 0.7935], ["O", "2i", 0.2807, 0.0345, 0.2081], ["O", "2i", 0.4524, 0.6169, 0.8013]], "relaxed_in": "r²SCAN+U (U = 2.5 eV on Fe)", "starting_structure": "a calculated one from the Materials Project"}, "ground_state": {"method": "r²SCAN+U", "program": "dft", "energy_above_hull_meV_per_atom": 20, "magnetic_order": "antiferromagnetic"}, "notes_on_the_results": {"notes": ["In this calculation it is an insulator.", "All of one atom's couplings add up to: Fe +97.9 meV. In such a sum each counts as positive where it favours this order. The model fades them out between 7 and 14 Å, and each sum is of the faded ones, though the chief couplings are given whole. In the model, parallel spins lie 102 meV per spin above this order, with the structure held.", "In the model this order is stable against every small turn, so no spiral, canting or other order lies lower.", "In one direction its order has next to no stiffness, since its layers or chains are hardly coupled or since couplings cancel, and a lone layer or chain of such spins never quite orders. So the Monte Carlo's figure is only an estimate: the temperature at which the order spreads across the finite sample that was simulated, or across one of its layers. Whether and where the real crystal orders would depend on its anisotropy and on quantum fluctuations, which are left out.", "The response is on a k-mesh of 180 points, with a smearing of 0.05 eV.", "For Cr, Mn, Fe and Ni, r²SCAN's couplings are usually too strong (judging by Alaei et al., arXiv:2504.15764). Classical spins order too low, which partly hides that in the temperature.", "The remaining notes are on the crystal's structure and ground state.", "The crystal lies 20 meV per atom above another structure of this formula, one from our own calculations in space group C2/c."]}, "run_times": {"this_property": ["r²SCAN single point (12 atoms, 120 k-points, spin-polarised, light settings): 23 s on 16 vCPUs (Intel Xeon).", "r²SCAN single point with exchange couplings (12 atoms, 180 k-points, spin-polarised): 4.1 min on 16 vCPUs (Intel Xeon).", "UppASD, classical Heisenberg Monte Carlo temperature scan with the model's ground state and spin waves (2 spins and 179 couplings per cell, supercells of some thousands of spins): 4.1 min on 2 vCPUs (AMD EPYC).", "Together these used 80 vCPU-minutes."]}}